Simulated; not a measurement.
{"formula": "MgNiFe4O8", "space_group": "R3m", "property": "magnetic ordering temperature, exchange couplings and magnons", "method": {"name": "r²SCAN linear response, with a classical Monte Carlo", "program": "The DFT code and UppASD 6.0.2"}, "notes": ["The spins are turned slightly, with all the electrons free to relax, and the energy is mapped on E = −Σ J e·e over pairs of unit vectors, so a positive J favours parallel spins.", "In a ferrimagnet the Curie–Weiss temperature describes only the susceptibility far above the transition, and says little about the transition itself.", "The response leaves out the U with which the crystal was relaxed.", "The Curie–Weiss temperature is much rougher than an ordering temperature, and can have the wrong sign where couplings compete.", "A coupling's neighbours are the number of such pairs that an atom of its first site has, on average.", "An element's sites are numbered as they come in the structure.", "The remaining notes are on the crystal's structure and ground state.", "In our tests on oxides, the gap in r²SCAN with a U missed measured ones by 0.5 eV on average, and was about as often too wide as too narrow.", "r²SCAN+U can choose the wrong magnetic order, or give one to a crystal that really has none."], "caution": "The crystal's structure or ground state is in some doubt; see the notes after the results.", "structure": {"cell": {"a": 5.962, "c": 14.508}, "sites": [["Mg", "3a", 0, 0, 0], ["Ni", "3a", 0, 0, 0.376], ["Fe", "3a", 0, 0, 0.7546], ["Fe", "9b", 0.1641, 0.8359, 0.2114], ["O", "3a", 0, 0, 0.1354], ["O", "3a", 0, 0, 0.6218], ["O", "9b", 0.1596, 0.8404, 0.4646], ["O", "9b", 0.178, 0.822, 0.9545]], "relaxed_in": "r²SCAN+U (U = 2.4 eV on Ni and 2.5 eV on Fe)", "starting_structure": "a calculated one from the Materials Project"}, "values": {"curie_temperature_K": 413, "mean_field_temperature_K": 674, "curie_weiss_temperature_K": -707, "model_keeps_the_order": true, "magnon_bandwidth_meV": 150, "spin_wave_stiffness_meV_Å2": 163, "exchange_stiffness_pJ_per_m": 5.3, "mean_spins_with_what_they_induce_μB": {"Ni": 1.97, "Fe1": 4.57, "Fe2": 4.87}, "chief_couplings": [{"pair": "Ni–Fe2", "distance_Å": 2.93, "neighbours": 3, "spins": "parallel", "J_meV": 4.0}, {"pair": "Ni–Fe2", "distance_Å": 3.01, "neighbours": 3, "spins": "parallel", "J_meV": 4.7}, {"pair": "Fe2–Fe2", "distance_Å": 2.93, "neighbours": 2, "spins": "parallel", "J_meV": -9.1}, {"pair": "Fe2–Fe2", "distance_Å": 3.03, "neighbours": 2, "spins": "parallel", "J_meV": -1.7}, {"pair": "Fe1–Fe2", "distance_Å": 3.48, "neighbours": 6, "spins": "opposed", "J_meV": -37.7}, {"pair": "Fe1–Fe2", "distance_Å": 3.51, "neighbours": 3, "spins": "opposed", "J_meV": -31.7}, {"pair": "Ni–Fe1", "distance_Å": 3.5, "neighbours": 3, "spins": "opposed", "J_meV": -19.6}, {"pair": "Fe1–Fe1", "distance_Å": 5.94, "neighbours": 6, "spins": "parallel", "J_meV": -2.1}]}, "ground_state": {"method": "r²SCAN+U", "program": "dft", "energy_above_hull_meV_per_atom": 32, "magnetic_order": "ferrimagnetic"}, "notes_on_the_results": {"notes": ["In this calculation it is an insulator. The moments on O1 (0.41 μB), O2 (0.14 μB) and O4 (0.37 μB) count as induced, and not as spins. Induced moments are by Hirshfeld's partitioning.", "All of one atom's couplings add up to: Ni +72.3, Fe1 +359, Fe2 +83.9 meV. In such a sum each counts as positive where it favours this order. The model fades them out between 7 and 14 Å, and each sum is of the faded ones, though the chief couplings are given whole. In the model, parallel spins lie 152 meV per spin above this order, with the structure held.", "In the model this order is stable against every small turn, so no spiral, canting or other order lies lower.", "The magnons are from linear spin-wave theory without anisotropy. Their stiffness is the geometric mean of three principal values that run from 140 to 210 meV Å².", "The response is on a k-mesh of 216 points, with a smearing of 0.05 eV.", "With the same couplings, quantum spins that all had one S would have mean-field and Curie–Weiss temperatures (S + 1)/S times as large as these classical ones. But the model's moments differ in size, and if the real spins do too, no such factor holds.", "For Cr, Mn, Fe and Ni, r²SCAN's couplings are usually too strong (judging by Alaei et al., arXiv:2504.15764). Classical spins order too low, which partly hides that in the temperature.", "The remaining notes are on the crystal's structure and ground state.", "Another structure of this formula, one from the Materials Project in space group C2/m, lies 32 meV per atom below the crystal."]}, "run_times": {"this_property": ["r²SCAN single point (14 atoms, 5×5×5 k-mesh, spin-polarised, light settings): 14 s on 4 vCPUs (AMD EPYC).", "r²SCAN single point with exchange couplings (14 atoms, 6×6×6 k-mesh, spin-polarised): 8.7 min on 16 vCPUs (Intel Xeon).", "UppASD, classical Heisenberg Monte Carlo temperature scan with the model's ground state and spin waves (5 spins and 983 couplings per cell, supercells of some thousands of spins): 3.2 min on 2 vCPUs (AMD EPYC).", "Together these used 2.4 vCPU-hours."]}}